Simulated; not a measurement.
{"formula": "Sr6Y2Ga4O15", "space_group": "C2", "property": "point defect", "of": {"defect": "Ga on Y's site"}, "method": {"name": "DD-RSH-CAM supercell at one k-point, with the atoms held where r²SCAN left them after a search in PBEsol, and corrected for its size", "program": "VASP 6.6.1, with our DFT code for the band gap and the permittivities, and pydefect 0.10.1 for the correction"}, "notes": ["Charges from +4 to −2 were calculated, in a supercell of 81 atoms whose images lie 9.7 Å apart. There, at one mean-value k-point, away from Γ, VASP relaxed 24 defect structures with PBEsol, and then, with r²SCAN, the best at each charge that the defect held. A relaxation stops, often at its first step in the second functional, once it is predicted to gain under 4 meV more in the first or 8 meV in the second, and that gain is counted. One that runs out of steps may have up to 50 meV left. The size correction (after Kumagai and Oba) uses a static permittivity of 14 to 26 by axis.", "An electron that might trap itself beside it wasn't sought. This Ga has no valence electron left to give once the defect's charge is 0, so at +2 the further holes are on the host's atoms. Only the nearest neighbours are listed, so longer bonds may be left out.", "In our tests on nine oxides of Zn, Cd or main-group metals, DD-RSH-CAM's gap was always wider than the measured one, by 0.7 eV on average. So this gap may be too wide, and levels may lie nearer one edge or both than is given.", "The remaining notes are on the crystal's structure and ground state.", "The gap in r²SCAN is typically 20 to 30% too narrow, by our tests."], "caution": "Some of these results are doubtful; see the notes after them.", "values": {"host_band_gap_eV": 6.9, "stable_charges": null, "transition_levels": [{"charges": "+2/0", "above_valence_band_eV": null, "below_conduction_band_eV": null}, {"charges": "0/-2", "above_valence_band_eV": null, "below_conduction_band_eV": null}]}, "structure": {"cell": {"a": 17.705, "b": 5.808, "c": 7.825, "beta": 90.61}, "sites": [["Sr", "2a", 0, 0, 0], ["Sr", "2b", 0, 0.9406, 0.5], ["Sr", "4c", 0.1581, 0.5839, 0.97], ["Sr", "4c", 0.1764, 0.562, 0.503], ["Y", "4c", 0.1569, 0.0553, 0.2458], ["Ga", "4c", 0.0124, 0.51, 0.2348], ["Ga", "4c", 0.1898, 0.0695, 0.7585], ["O", "2a", 0, 0.5402, 0], ["O", "4c", 0.0404, 0.2116, 0.2696], ["O", "4c", 0.0738, 0.6372, 0.6862], ["O", "4c", 0.0919, 0.718, 0.2659], ["O", "4c", 0.1356, 0.0378, 0.9558], ["O", "4c", 0.1631, 0.0563, 0.5302], ["O", "4c", 0.2331, 0.3515, 0.2222], ["O", "4c", 0.2378, 0.3517, 0.7705]], "relaxed_in": "r²SCAN", "starting_structure": "a guess, made by putting other elements into another crystal's structure, and relaxing or resizing it with learned potentials"}, "ground_state": {"method": "r²SCAN", "program": "our DFT code", "energy_above_hull_meV_per_atom": 0, "magnetic_order": "none"}, "notes_on_the_results": {"notes": ["VASP then ran DD-RSH-CAM on six of the defect's structures and on the perfect cell, with the atoms held. Those are the states that were stable in r²SCAN or might become so, and the hybrid hasn't tested any other charge. The valence-band top is the perfect cell's highest level, moved by r²SCAN's step from its k-point to the true top, and the gap of 6.9 eV is DD-RSH-CAM's by our DFT code. DD-RSH-CAM's share of exact exchange falls from 100% at short range to 29% at long range, which is the inverse of the crystal's electronic permittivity, and is half way between at 0.3 Å.", "The study in r²SCAN has these doubts. At a charge of −2, but for the move of the conduction-band bottom to HSE06's, electrons are bound hardly more deeply than in the perfect crystal, if at all, and may lie on the host. So that charge isn't counted. A hole traps itself beside it by 0.97 eV, and in the perfect crystal by 1.14 eV, so the defect hardly binds it, and the energy and levels at a charge of +1 aren't counted. Whether a charge more positive than 0 is stable isn't known, since that turns on an energy that this method can't give. Whether a charge more negative than 0 is stable isn't known, since that turns on an energy that this method can't give. The hybrid ran only on its structures, so a level beside a charge of +1 and −2 isn't settled here either.", "As the Fermi level rises through the gap, the defect's charge seems to go from +2 to 0, then −2. (+2/0) isn't settled, and came out 2.04 eV above the valence-band top and 4.86 eV below the conduction-band bottom. It takes more than one electron at once (negative U), and there the charge +1 lies 0.21 eV higher. (0/−2) isn't settled, and came out 5.76 eV above the valence-band top and 1.14 eV below the conduction-band bottom. It takes more than one electron at once (negative U), and there the charge −1 lies 0.88 eV higher.", "Counting from the valence-band top, the study from r²SCAN's energies, in HSE06's gap of 5.2 eV, has (+2/+1) unsettled at 0.53 eV; (+1/0) at 0.97 eV; (0/−2) at 4.42 eV. That puts (+1/0) 4.26 eV and (0/−2) 0.82 eV below HSE06's conduction-band bottom. That study's energy at a charge of +1 isn't plain r²SCAN's, whose self-interaction tends to spread a carrier. The trapped hole's energy is taken from its orbital, as calculated in the same structure without that carrier. Not all of that study's levels are settled.", "At a charge of 0, it has 6 O at 1.99 to 2.17 Å, where Y had 6 O at 2.20 to 2.30 Å. At a charge of −2, it has 4 O at 2.00 to 2.37 Å, where Y had 6 O at 2.20 to 2.30 Å (of which 2 O are now 2.60 to 3.52 Å away), and one O atom has moved 1.3 Å away from the defect's site. At a charge of +2, it has 5 O at 1.90 to 2.13 Å, where Y had 6 O at 2.20 to 2.30 Å (of which 1 O is now 2.40 Å away), and lies 0.4 Å off the site, and one O atom has moved 1.5 Å off its site, and two O have formed a bond of 1.53 Å.", "At a charge of +2, DD-RSH-CAM leaves a force of 1.9 eV/Å, net of any in the perfect cell, on an atom, so that state might gain up to some tenths of an eV by relaxing. With self-interaction taken out, the study in r²SCAN traps a hole 0.97 eV from the valence-band top, at a charge of +1. Methods can differ by half an eV or more on such a carrier, even on one structure."], "on_the_method": {"known_error": "This sort of defect wasn't checked systematically, but donors' levels deeper than 0.1 eV were 0.4 eV from measured ones on average, and anion vacancies' 0.2 eV."}}, "run_times": {"this_property": ["Our DFT code, r²SCAN DFPT permittivity and Born charges with their ground state (27 atoms, 24 k-points, further k-points of its own for the field's response): 45 s on 16 vCPUs (Intel Xeon).", "Our DFT code, RPA@r²SCAN dielectric matrix at one q-point with its ground state (27 atoms, 3 k-points, 1,678 empty bands, 150 eV screening cutoff): 2.6 min on 16 vCPUs (Intel Xeon).", "Our DFT code, DD-RSH-CAM single point (27 atoms, 15 k-points): 2.4 min on 16 vCPUs (Intel Xeon).", "Our DFT code, DD-RSH-CAM's screened stand-in single point with band energies (27 atoms, 15 k-points, bands at 2 k-points): 2.9 min on 16 vCPUs (Intel Xeon).", "Our DFT code, r²SCAN single point (27 atoms, 24 k-points): 29 s on 4 vCPUs (AMD EPYC).", "Our DFT code, HSE06 single point with band energies (27 atoms, 15 k-points, bands at 2 k-points): 1.8 min on 16 vCPUs (AMD EPYC).", "Our DFT code, r²SCAN single point with band energies (27 atoms, 50 k-points, bands at 4 k-points): 13 s on 16 vCPUs (AMD EPYC).", "Our DFT code, r²SCAN DFPT Γ-point phonons, permittivity and Born charges with their ground state (27 atoms, 24 k-points, further k-points of its own for the field's response): 2.1 min on 16 vCPUs (AMD EPYC).", "pydefect, finite-size charge corrections, 36 runs: 2 to 7 s each on 4 vCPUs, summing to 1.8 min.", "Its runs, timed or not, include those on the perfect crystal, and the semilocal search for the defect's structures."]}}